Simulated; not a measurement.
{"formula": "Mn2Co2Ir2AlSi", "space_group": "P-4m2", "property": "Mössbauer parameters", "of": {"nucleus": "193Ir"}, "method": {"name": "r²SCAN", "program": "dft", "known_error": "These runs use the DFT code's usual PAW data, as the ground state did."}, "notes": ["The hyperfine field rests on the calculated magnetic order, leaves out its orbital and dipolar parts, which can be as large, and isn't given as a value. It has hardly been tested at this nucleus, and may be several times off.", "Spin–orbit coupling is left out, which can move the gradients at and beside Ir. In our tests it moved some heavy elements' by next to nothing, and Bi's in Bi₂Se₃ by over half.", "The gradients are those of the magnetic state, whose order, uneven filling of the orbitals or slight distortion can give a site a gradient or an asymmetry that the structure's symmetry forbids.", "Where the asymmetry is near 1, the signs and Vzz's axis say little.", "The remaining notes are on the crystal's structure and ground state.", "r²SCAN puts the magnetic metals Cr, Fe and Co too low in energy beside many of their compounds, so one that has been made can seem unstable, most of all where that element is among its competing phases.", "r²SCAN can give a metal moments that are too large, or that the real one lacks, and can choose the wrong order."], "structure": {"cell": {"a": 4.133, "c": 5.864}, "sites": [["Mn", "1a", 0, 0, 0], ["Mn", "1c", 0.5, 0.5, 0.5], ["Co", "2g", 0, 0.5, 0.2555], ["Ir", "2g", 0, 0.5, 0.7413], ["Al", "1b", 0.5, 0.5, 0], ["Si", "1d", 0, 0, 0.5]], "relaxed_in": "r²SCAN", "starting_structure": "a calculated one from the Open Quantum Materials Database"}, "values": {"sites": {"Ir": {"isomer_shift_mm_per_s": 0.44, "quadrupole_splitting_mm_per_s": -0.32, "Vzz_1e21_V_per_m2": -1.85, "asymmetry": 0.94, "Vzz_axis": "at right angles to c", "contact_hyperfine_field_T": null}}}, "ground_state": {"method": "r²SCAN", "program": "dft", "energy_above_hull_meV_per_atom": 37, "magnetic_order": "ferromagnetic"}, "notes_on_the_results": {"notes": ["The parameters are for atoms at rest. Velocities are for the γ ray of 73 keV. The splitting has the sign of eQVzz, for the ground level's tabulated quadrupole moment Q of +751 mb (Stone, IAEA, INDC(NDS)-0833, 2021).", "At Ir the calculation gives a contact hyperfine field of −113.0 T, counted as positive along the crystal's net spin moment.", "By Löwdin's projections in the DFT code, Ir's d orbitals hold 8.17 electrons, and dxy + dx²−y² − (dxz + dyz)/2 − dz² is −0.04, with z along the axis of Vzz. These counts move charge from anions to cations, so they compare only between sites with like neighbours, and to about 0.03 electron. A positive imbalance makes Vzz more positive, but uneven p orbitals, which aren't counted, often outweigh it.", "The isomer shift is against Ir metal, from the density at the nucleus by a straight line that is fitted to the measured shifts of 7 sites. So few sites make the known error itself unsure, and five of them are complex ions, which we calculated in salts of our own choice."]}, "run_times": {"this_property": ["r²SCAN single point with electric field gradients (8 atoms, 3,920 k-points, spin-polarised): 58 s on 16 vCPUs (Intel Xeon).", "r²SCAN single point with electric field gradients on a coarser k-mesh as a check (8 atoms, 1,792 k-points, spin-polarised): 91 s on 4 vCPUs (Intel Xeon).", "r²SCAN single point (8 atoms, 864 k-points, spin-polarised): 91 s on 4 vCPUs (AMD EPYC).", "Together these used 28 vCPU-minutes."]}}